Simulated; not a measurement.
{"formula": "C12H12CdI2N2", "space_group": "C2/c", "property": "refractive index and optical absorption", "method": {"name": "r²SCAN+rVV10 by independent particles, moved to HSE06's gap, without excitons, local fields, phonons or spin–orbit coupling", "program": "dft", "known_error": "In our tests on 54 crystals with direct gaps over 1.2 eV, it missed the refractive index measured below the gap by 3% on average, while Abbe numbers were about a quarter too high, and absorption near the edge was often only half the measured."}, "notes": ["Local fields would lower the index and the absorption most for light polarised perpendicular to its layers. In our tests on four layered semiconductors, that index less the one within the layers was 0.2 to 0.6 too high, so a large birefringence may be half the real one, and a small one many times too small or of the wrong sign. If p, d or f levels of I form a band edge, spin–orbit coupling mixes them, which can brighten a weak or forbidden transition, though not one that parity forbids, and can shrink the spread between polarisations.", "The onsets share the error of HSE06's gap. In our tests on 150 semiconductors to which it gave 1 to 4 eV, HSE06 missed the measured gap by 0.3 eV on average, and was up to about 1 eV too narrow in ionic ones.", "Coordinates of k are in the reciprocal axes of the conventional cell.", "The remaining notes are on the crystal's structure and ground state.", "The gap in r²SCAN+rVV10 is typically 20 to 30% too narrow, by our tests."], "structure": {"cell": {"a": 16.94, "b": 4.404, "c": 19.218, "beta": 98.2}, "sites": [["N", "8f", 0.0887, -0.0111, 0.3496], ["H", "8f", 0.0496, 0.2517, 0.4657], ["H", "8f", 0.0536, 0.1353, 0.8777], ["H", "8f", 0.1255, 0.1602, 0.8294], ["H", "8f", 0.1288, 0.3794, 0.0395], ["H", "8f", 0.1941, 0.0984, 0.1005], ["H", "8f", 0.2263, 0.2298, 0.3267], ["Cd", "4e", 0, 0.1266, 0.25], ["C", "8f", 0.1056, 0.331, 0.4509], ["C", "8f", 0.1329, 0.2133, 0.3915], ["C", "8f", 0.1512, 0.4584, 0.9927], ["C", "8f", 0.2046, 0.3187, 0.3731], ["C", "8f", 0.2251, 0.3574, 0.9769], ["C", "8f", 0.2502, 0.0283, 0.0847], ["I", "8f", 0.094, 0.4376, 0.6867]], "relaxed_in": "r²SCAN+rVV10", "starting_structure": "a measured one from the Crystallography Open Database"}, "values": {"refractive_index_at_long_wavelengths": 1.95, "electronic_permittivity": 3.79, "refractive_index_at_589_nm": 2.05, "refractive_index_at_589_nm_by_polarisation": {"at 41° from c": 2.0, "along b": 2.07, "at 49° from a": 2.08}, "birefringence_at_long_wavelengths": 0.017, "birefringence_at_589_nm": 0.081, "abbe_number": 9.3, "onset_of_direct_absorption_at_1_per_μm_eV": 2.99, "onset_above_band_gap_eV": 0.0, "onset_of_direct_absorption_at_10_per_μm_eV": 3.05, "direct_absorption_at_589_nm_per_μm": 0, "efficiency_of_an_ideal_solar_cell_0.5_μm_thick_by_direct_absorption_percent": 4.7}, "ground_state": {"method": "r²SCAN+rVV10", "program": "dft", "energy_above_hull_meV_per_atom": 136, "magnetic_order": "none"}, "notes_on_the_results": {"notes": ["Every transition is moved up by 0.59 eV, which makes the least direct gap 2.99 eV, as in HSE06. That is also its band gap.", "The transition across r²SCAN+rVV10's least direct gap, at a point near k = (0, 0.5, 0), is weak: its Kane energy 2|p|²/m is 0.94 eV, as a mean over polarisations. The first transition at that point whose mean Kane energy is 1 eV or more lies 0.04 eV higher. But absorption is strong just above that gap, so the transition across the least direct gap doesn't describe the edge.", "Some polarisation reaches 1 per μm at 2.99 eV, and at 3.99 eV all of them do, a spread of 1.00 eV. The first polarisation lies at 47° from c and the last at 39° from a, 89° apart.", "Up to 10 eV, the mean ε₂, smoothed by 0.1 eV, has 6 peaks, of which the lowest in energy and the most prominent are 2.1 at 3.3 eV, 2.3 at 4.2 eV, 3.8 at 5.0 eV and 3.9 at 5.6 eV.", "Sunlight (AM1.5G) offers 1.9 mA/cm² above the band gap of 2.99 eV, of which a film 500 nm thick on a mirror, with no reflection at its front, absorbs 1.9. With only the radiative loss of a perfect absorber with that gap, a film's efficiency would be 4.7%."]}, "run_times": {"this_property": ["HSE06 single point with band energies (58 atoms, 15 k-points, bands at 7 k-points): 41 s on 32 vCPUs (AMD EPYC).", "r²SCAN+rVV10 single point with independent-particle optics (58 atoms, 40 k-points, 20-point k-mesh for the optics, 283 bands, k·p interpolation between the k-points): 42 s on 16 vCPUs (AMD EPYC).", "r²SCAN+rVV10 single point with independent-particle optics (58 atoms, 40 k-points, 1 k-point for the optics, 79 empty bands): 32 s on 16 vCPUs (AMD EPYC).", "Together these used 42 vCPU-minutes."]}}